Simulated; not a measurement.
{"formula": "CaTi2O5", "space_group": "Cmcm", "property": "effective masses", "method": {"name": "r²SCAN without spin–orbit coupling or phonons, as the bare bands' conductivity masses, averaged over each edge's carriers at 300 K", "program": "The DFT code and BoltzTraP2 26.3.1", "known_error": "In our tests against HSE06 with spin–orbit coupling, r²SCAN's mean masses were 8% off for the electrons of 12 semiconductors and 13% off for the holes of nine, which were mostly too light."}, "notes": ["A carrier's mass is the harmonic mean over directions.", "The distance to the next band is the least at one k-point, among the states within 0.1 eV of the edge.", "Coordinates of k are in the reciprocal axes of the conventional cell.", "The remaining notes are on the crystal's structure and ground state.", "In a wide-gap oxide of Ti, V, Nb, Ta, Mo or W, the gap in r²SCAN is typically 0 to 15% below the measured edge of absorption, by our tests."], "values": {"electron_mass_mₑ": 2.6, "electron_masses_by_direction_mₑ": {"along a": 1.4, "along c": 2.5, "along b": 28}, "electron_density_of_states_mass_mₑ": 3.5, "effective_density_of_conduction_states_at_300_K_per_cm3": 1.7e+20, "conduction_bottom_at": "Γ", "distance_to_the_next_conduction_band_eV": 0.09, "hole_mass_mₑ": 2.0, "hole_masses_by_direction_mₑ": {"along a": 0.91, "along c": 3.0, "along b": 17}, "hole_density_of_states_mass_mₑ": 6.1, "effective_density_of_valence_states_at_300_K_per_cm3": 3.8e+20, "valence_top_at": "near k = (0.31, 0.08, 0)", "distance_to_the_next_valence_band_eV": 0.02}, "structure": {"cell": {"a": 3.682, "b": 10.386, "c": 10.536}, "sites": [["Ca", "4c", 0, 0.1997, 0.25], ["Ti", "8f", 0, 0.1238, 0.5665], ["O", "4c", 0, 0.8196, 0.25], ["O", "8f", 0, 0.0449, 0.105], ["O", "8f", 0, 0.3174, 0.0553]], "relaxed_in": "r²SCAN", "starting_structure": "a calculated one from the Open Quantum Materials Database"}, "ground_state": {"method": "r²SCAN", "program": "dft", "energy_above_hull_meV_per_atom": 74, "magnetic_order": "none"}, "notes_on_the_results": {"notes": ["The remaining notes are on the crystal's structure and ground state.", "The crystal lies 74 meV per atom above another structure of this formula, one built by analogy with a form of CaGe₂O₅, in space group Pbam."]}, "run_times": {"this_property": ["r²SCAN single point with band energies, 5 runs (16 atoms, 48 k-points): from 7 s (bands at 66 k-points) to 14 s (bands at 320 k-points) on 16 vCPUs (AMD EPYC), summing to 52 s.", "r²SCAN single point with band energies, 2 runs (16 atoms, 48 k-points): 9 s (bands at 2 k-points) and 16 s (bands at 37 k-points) on 4 vCPUs (AMD EPYC).", "BoltzTraP2, band interpolation and Boltzmann transport (16 atoms, 6 bands, 602 irreducible k-points): 26 s on 4 vCPUs (AMD EPYC).", "Together these used 17 vCPU-minutes."]}}